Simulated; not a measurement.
{"formula": "Sr4N2S", "space_group": "Cmcm", "property": "dielectric response", "method": {"name": "r²SCAN perturbation theory, at 0 K", "program": "dft", "known_error": "In our tests against measurements, in r²SCAN, electronic permittivities of main-group and closed-shell compounds were typically 4% too high (65 crystals), and static ones from 20 to 40 were 16% off (20, mostly measured at room temperature)."}, "notes": ["In our tests on crystals that have gaps under 1.5 eV and no Pb or Bi, the electronic permittivity was up to 40% off.", "The indices and the reflectance, at normal incidence, hold well below the gap and above the vibrations, and the polarisability is by Clausius and Mossotti's relation. A single permittivity is a mean over directions, and the single index and the reflectance follow from the mean electronic permittivity. The principal indices are listed lowest first, and the birefringence is their spread.", "Tensors have x along a and y in the plane of a and b, and a Born tensor is that of the atom at its site's listed position, with a row for each direction of the field. An element's sites are numbered in the structure's order.", "The listed frequencies are harmonic, at Γ and transverse, with each degenerate set given once. Stability away from Γ wasn't calculated."], "caution": "Some of these results are doubtful; see the notes after them.", "structure": {"cell": {"a": 3.93, "b": 12.969, "c": 12.75}, "sites": [["Sr", "4a", 0, 0, 0], ["Sr", "4c", 0, 0.4435, 0.25], ["Sr", "8f", 0, 0.2666, 0.6059], ["N", "8f", 0, 0.3625, 0.0683], ["S", "4c", 0, 0.1082, 0.25]], "relaxed_in": "r²SCAN", "starting_structure": "a calculated one from the Alexandria database"}, "values": {"static_permittivity": 25.9, "electronic_permittivity": 5.92, "ionic_permittivity": 20.0, "refractive_index": 2.43, "principal_refractive_indices": [2.386, 2.414, 2.5], "birefringence": 0.115, "reflectance_below_the_gap": 0.174, "electronic_polarisability_Å3_per_formula_unit": 24.1, "static_permittivity_tensor": [[40.5, 0, 0], [0, 19.3, 0], [0, 0, 18.0]], "electronic_permittivity_tensor": [[5.83, 0, 0], [0, 5.69, 0], [0, 0, 6.25]], "born_charges_e": [{"site": "Sr1", "mean": 2.43, "tensor": [[2.49, 0, 0], [0, 2.68, -0.21], [0, -0.09, 2.12]]}, {"site": "Sr2", "mean": 2.23, "tensor": [[2.19, 0, 0], [0, 2.2, 0], [0, 0, 2.31]]}, {"site": "Sr3", "mean": 2.08, "tensor": [[2.29, 0, 0], [0, 1.93, 0.15], [0, 0.07, 2.03]]}, {"site": "N", "mean": -3.23, "tensor": [[-3.44, 0, 0], [0, -3.13, -0.06], [0, -0.35, -3.12]]}, {"site": "S", "mean": -2.37, "tensor": [[-2.37, 0, 0], [0, -2.47, 0], [0, 0, -2.26]]}], "infrared_active_frequencies_cm-1": [45, 62, 92, 92, 94, 105, 130, 142, 150, 185, 186, 188, 216, 220, 252, 278, 341, 450], "permittivity_that_each_adds": [0.87, 6.25, 0.0, 0.93, 0.76, 0.03, 0.99, 0.3, 0.53, 0.02, 0.18, 5.15, 0.15, 1.5, 0.01, 1.02, 1.25, 0.03], "other_optical_frequencies_cm-1": [45, 63, 71, 84, 115, 120, 120, 124, 142, 152, 186, 193, 195, 204, 209, 216, 225, 327, 332, 384, 414], "highest_polar_longitudinal_frequency_cm-1": 458}, "ground_state": {"method": "r²SCAN", "program": "dft", "energy_above_hull_meV_per_atom": 28, "magnetic_order": "none"}, "notes_on_the_results": {"notes": ["The k-mesh may be coarse for the vibrations. It wasn't refined further, since a small error in their forces would change the static permittivity by under 4%.", "The least direct gap is only 1.11 eV in r²SCAN, whose gaps are usually too narrow, so the electronic permittivity and the figures that grow with it may be too large. In our tests r²SCAN's ε∞ was 7% above measurement in GaAs, but 29% in Cu₂O, whose band edge has d states.", "Of the 20.0 that the ions add to the mean permittivity, 6.25 comes from the vibration at 62 cm⁻¹ (kinetic energy 89% Sr and 11% N) and 5.15 from that at 188 cm⁻¹ (78% N and 20% Sr). The lowest vibration that adds 0.1 or more is at 45 cm⁻¹ (89% Sr), and adds 0.87. The polar vibrations' mean frequency, weighted by what each adds and taken over inverse squares, is 88 cm⁻¹.", "The lowest optical vibration's kinetic energy is 89% Sr, and the highest one's 93% N.", "The structure's symmetry forbids piezoelectricity.", "The remaining notes are on the crystal's structure and ground state.", "At its size, the gap in r²SCAN is typically 20 to 40% too narrow, by our tests, and can be under half the real one."]}, "run_times": {"this_property": ["r²SCAN DFPT Γ-point phonons, permittivity and Born charges with their ground state (14 atoms, 80 k-points, further k-points of its own for the field's response): 96 s on 16 vCPUs (AMD EPYC)."]}}